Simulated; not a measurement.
{"film": "amorphous TiSi₂O₆", "gas": "Xe", "method": "Plane-wave PAW DFT in VASP 6.6.1, at Γ, in fixed periodic cells with one neutral molecule or atom of the gas. The learned potential PET-MAD-S 1.6, with D3, proposed the sites and paths, and chose the optimiser's steps. Any structure here was then relaxed on r²SCAN+rVV10's own forces, with a cutoff of 400 eV and VASP's standard PAW datasets for most non-metals. Those settings also gave the vibrations, and leave multiple bonds such as N₂'s about 1% too long. Energies are single points at those structures, with more accurate datasets and a cutoff of 600 eV, in r²SCAN+rVV10, rev-vdW-DF2, PBE0-D3(BJ) and r²SCAN. The last lacks long-range dispersion, and any of them may prefer another site or path than the first's. Spin is assumed to be absent. Energies have no zero-point or thermal term, unless they say so.", "cells": "The film is modelled by 5 periodic cells, with no surface, which were chosen from 8 for a low energy and a wide gap. They were quenched from the melt, with springs to keep hot anions from pairing: 3 by the learned potential NEP89, under 1 GPa, at a median of about 10 K/ps and 2 by the learned potential PET-MAD-S 1.6 at a median of about 300 K/ps. The learned potential PET-MAD-S 1.6 then annealed each briefly and kept whichever of 210 or more local disturbances lowered it, and r²SCAN+rVV10 relaxed it to zero stress. This case tried 5 of them, with their atoms relaxed again in VASP.", "check_against_measurements": "This case has no verdict of its own. r²SCAN+rVV10's medians, with zero-point energy, were compared with measurements by marks that were set beforehand. For He, Ne, H₂, O₂, Ar and N₂ in plain, melt-quenched amorphous SiO₂ they're 0.07 eV from silica glass's heats of solution on average, and five bind too strongly. That passes the mark of 0.1 eV, but is 64% of their mean size, so it shows little more than that they're small. SiO₂ of ordinary density that was built by bond switching does the same.", "known_errors": "These are in r²SCAN+rVV10, with percentages of the values' mean size. A case's cells scatter by 0.12 eV (33%) on average, as a standard deviation, so a median of five is itself rough. In cells of 22 films, nearly all of light elements, eight k-points, relaxing at the final settings, or single points in a second code (our DFT code) each moved the value by at most 0.006 eV (under 2%) on average, as did eight copies of the cell with one molecule, in the learned potential. A harder search from another seed found a site more than 0.05 eV lower in 1 of 30 cells, by 0.38 eV (57% of that one).", "film_alone": {"atoms_in_a_cell": {"O": 72, "Si": 24, "Ti": 12}, "density_g_per_cm3": 2.49, "median_gap_at_Γ_eV": {"r²SCAN+rVV10": 3.71, "rev-vdW-DF2": 3.31, "PBE0-D3(BJ)": 5.78, "r²SCAN": 3.71}}, "definitions": "A cell's energy of solution is that of moving one molecule or atom from the vacuum to the lowest site found in that cell, and is negative where it binds. The gas has to stay whole, with no new covalent bond, though it may bind to a metal's ion, and H₂O, NH₃, HF and H₂ to any cation. The potential relaxed it from dozens of starts in each cell, and r²SCAN+rVV10 from the lowest few of those. A real film also has rare sites that cells so small lack, which could hold the first of a gas more tightly. The gas's vibrations are harmonic, with the film held. One whose force constant is negative or under 0.05 eV/Å² is listed as soft, and is raised to that wherever it's used. The film's strain energy is that of its atoms as they stand, with the gas taken away, minus the relaxed film's. Two of the film's atoms count as bonded up to 0.33 Å beyond their covalent radii's sum, but not a metal to a metal, Si or Ge, nor two cations that only share an edge. A bond is listed as broken or made only if their distance also changes by more than 0.5 Å.", "cells_with_a_value": 5, "median_energy_of_solution_eV": {"r²SCAN+rVV10": -0.25, "rev-vdW-DF2": -0.14, "PBE0-D3(BJ)": -0.23, "r²SCAN": 0.14}, "methods_with_dispersion_agree": {"on_the_sign": true, "spread_eV": 0.11, "as_a_percent_of_r²SCAN+rVV10's": 44}, "r²SCAN+rVV10's_median_with_the_gas's_zero-point_energy_eV": -0.24, "by_cell": {"cell 1": {"energy_above_the_free_gas_eV": {"r²SCAN+rVV10": -0.2, "rev-vdW-DF2": -0.11, "PBE0-D3(BJ)": -0.23, "r²SCAN": 0.19}, "r²SCAN+rVV10": {"zero-point_energy_above_the_free_gas's_eV": 0.01, "gas's_wavenumbers_per_cm": [40, 50, 80], "nearest_contacts_Å": "Xe···O 3.22, Xe···O 3.25, Xe···O 3.31, Xe···O 3.52, Xe···O 3.53, Xe···O 3.54", "gas's_Bader_charge": 0.05, "from_its_centre_to_the_untouched_film's_nearest_atom_Å": 3.02, "film's_largest_move_Å": "O 0.20", "film's_strain_energy_eV": 0.06, "film's_bonds_changed": "none", "film's_atoms_within_4_Å_of_that_centre": "O 1.22 2.62 -1.41; O -1.83 -2.57 -0.79; O 2.43 -2.08 0.85; O -0.11 2.08 2.84; O -2.91 1.96 0.44; O 1.98 0.50 -2.89; O -1.64 -2.53 1.86; O -1.86 0.10 3.08; Si -1.35 -3.38 0.53; O 2.35 2.15 1.88; O 0.24 -3.72 0.44; O -1.27 3.41 -1.02; Si 0.28 3.72 -0.71; O 0.52 3.73 0.89; Si 2.34 2.01 -2.38; Si 1.05 3.04 2.24; O -3.73 -0.52 1.12; Ti -2.79 -1.28 2.48; O 0.45 -1.48 -3.67"}}, "cell 2": {"energy_above_the_free_gas_eV": {"r²SCAN+rVV10": -0.25, "rev-vdW-DF2": -0.15, "PBE0-D3(BJ)": -0.29, "r²SCAN": 0.12}, "r²SCAN+rVV10": {"zero-point_energy_above_the_free_gas's_eV": 0.01, "gas's_wavenumbers_per_cm": [30, 50, 80], "nearest_contacts_Å": "Xe···O 3.22, Xe···O 3.28, Xe···O 3.41, Xe···O 3.51, Xe···O 3.52, Xe···O 3.61", "gas's_Bader_charge": 0.04, "from_its_centre_to_the_untouched_film's_nearest_atom_Å": 3.06, "film's_largest_move_Å": "O 0.17", "film's_strain_energy_eV": 0.05, "film's_bonds_changed": "none", "film's_atoms_within_4_Å_of_that_centre": "O -0.04 -0.59 3.16; O 0.67 -0.50 -3.17; O -0.86 1.79 -2.76; O 0.63 -3.05 1.60; O -3.01 1.65 0.77; O 1.53 3.27 0.18; O 3.62 0.47 -0.11; O -3.23 -1.45 1.44; O -1.54 3.48 -0.54; O 1.43 1.76 3.10; Si -0.32 0.62 -3.78; Ti -3.85 0.05 0.64; O 2.58 -2.05 -2.15"}}, "cell 3": {"energy_above_the_free_gas_eV": {"r²SCAN+rVV10": 0.48, "rev-vdW-DF2": 0.58, "PBE0-D3(BJ)": 0.46, "r²SCAN": 0.91}, "r²SCAN+rVV10": {"zero-point_energy_above_the_free_gas's_eV": 0.01, "gas's_wavenumbers_per_cm": [40, 80, 120], "nearest_contacts_Å": "Xe···O 2.99, Xe···O 3.08, Xe···O 3.18, Xe···O 3.22, Xe···O 3.34, Xe···O 3.36", "gas's_Bader_charge": 0.06, "from_its_centre_to_the_untouched_film's_nearest_atom_Å": 2.59, "film's_largest_move_Å": "Ti 0.75", "film's_strain_energy_eV": 0.35, "film's_bonds_changed": {"broken": {"Ti–O": 1}, "made": {"Ti–O": 1}}, "film's_atoms_within_4_Å_of_that_centre": "O 0.69 -0.81 -2.80; O -1.67 0.87 2.44; O 0.71 2.09 2.28; O 1.57 -2.61 -1.04; O -3.29 0.02 0.53; O 0.43 3.34 0.02; O -1.15 -3.17 0.11; O 2.66 1.97 0.66; Si -2.71 -0.29 1.99; Si 1.99 -1.62 -2.28; Si 1.50 2.95 1.18; O -0.42 1.57 -3.12; O -2.25 -1.88 2.09; Ti -3.37 0.48 -1.23; O 3.14 -0.64 -1.71; Si -0.72 2.06 3.02; O 3.15 -1.74 1.00; O 0.10 -2.86 2.45; Si 0.73 0.58 -3.66; Si -1.33 -3.19 1.72; Ti 0.11 -3.77 -1.03; O -3.01 -0.73 -2.44; O -2.87 2.11 -1.80"}}, "cell 4": {"energy_above_the_free_gas_eV": {"r²SCAN+rVV10": -0.25, "rev-vdW-DF2": -0.14, "PBE0-D3(BJ)": -0.27, "r²SCAN": 0.14}, "r²SCAN+rVV10": {"zero-point_energy_above_the_free_gas's_eV": 0.01, "gas's_wavenumbers_per_cm": [40, 50, 60], "nearest_contacts_Å": "Xe···O 3.36, Xe···O 3.36, Xe···O 3.40, Xe···O 3.46, Xe···O 3.47, Xe···O 3.64", "gas's_Bader_charge": 0.04, "from_its_centre_to_the_untouched_film's_nearest_atom_Å": 3.15, "film's_largest_move_Å": "O 0.69", "film's_strain_energy_eV": 0.09, "part_of_that_which_stays_once_the_film_is_relaxed_without_the_gas_eV": 0.08, "film's_bonds_changed": {"made": {"Ti–O": 1}}, "film's_atoms_within_4_Å_of_that_centre": "O -0.14 3.28 -0.72; O -2.32 -2.20 1.04; O 0.88 -2.86 -1.61; O 0.81 0.66 -3.30; O -1.34 2.66 1.79; O 2.46 -0.03 2.69; O 2.81 -0.73 -2.23; O 2.60 2.28 1.36; O -0.14 -3.01 2.29; O 2.38 -2.48 1.71; O -1.56 -1.09 3.35; Si -1.64 -2.46 2.49; O 3.79 -0.67 0.50; Si -1.05 3.70 0.57"}}, "cell 5": {"energy_above_the_free_gas_eV": {"r²SCAN+rVV10": -0.34, "rev-vdW-DF2": -0.28, "PBE0-D3(BJ)": -0.23, "r²SCAN": 0.06}, "r²SCAN+rVV10": {"zero-point_energy_above_the_free_gas's_eV": 0.01, "gas's_wavenumbers_per_cm": [30, 50, 70], "nearest_contacts_Å": "Xe···O 3.39, Xe···O 3.41, Xe···O 3.45, Xe···O 3.50, Xe···O 3.55, Xe···O 3.61", "gas's_Bader_charge": 0.04, "from_its_centre_to_the_untouched_film's_nearest_atom_Å": 3.24, "film's_largest_move_Å": "O 0.72", "film's_strain_energy_eV": 0.04, "film's_bonds_changed": {"made": {"Ti–O": 1}}, "film's_atoms_within_4_Å_of_that_centre": "O 2.28 2.22 -1.16; O -2.42 2.40 -0.08; O -0.23 -2.86 1.91; O -0.34 -3.38 -0.85; O -0.97 -0.58 3.37; O 1.93 -2.49 -1.76; O -0.11 3.46 -1.02; O 3.07 -0.16 -2.06; O -3.15 -1.34 1.52; Si -1.30 3.56 0.07; O -3.13 -1.93 -1.03; Ti 0.31 -2.77 -2.65; Si 3.48 1.13 -1.20; O 1.98 0.62 3.28; Si -0.75 -3.75 0.64; O 3.84 0.71 0.31; Ti -2.72 -0.30 2.90"}}}, "notes_on_the_results": {"doubts": ["At cell 3's lowest site, the film has settled 0.09 eV below its first form, even with the gas taken out, so that energy counts from the settled film."]}, "run_times": ["r²SCAN+rVV10 relaxation and vibrations of the free gas, in VASP (1 atoms): 48 s on 16 vCPUs (AMD EPYC).", "single points in r²SCAN+rVV10, then rev-vdW-DF2, then r²SCAN, then PBE0-D3(BJ), in VASP, 17 runs (1 to 109 atoms): 169 to 4,213 s each on 16 vCPUs (AMD EPYC, Intel Xeon).", "r²SCAN+rVV10 relaxation of the film alone, in VASP, 13 runs (108 atoms): 319 to 2,101 s each on 16 vCPUs (AMD EPYC, Intel Xeon).", "the search for sites and paths with the learned potential PET-MAD-S 1.6, 5 runs (109 atoms): 2,215 to 2,715 s each on 16 vCPUs (AMD EPYC, Intel Xeon).", "r²SCAN+rVV10 relaxation of the gas at a site, in VASP, 11 runs (109 atoms): 286 to 677 s each on 16 vCPUs (AMD EPYC, Intel Xeon).", "r²SCAN+rVV10 search for the saddle at a top, in VASP, 23 runs (109 atoms): 572 to 1,304 s each on 16 vCPUs (AMD EPYC, Intel Xeon).", "r²SCAN+rVV10 relaxations from both sides of the highest top, in VASP, 5 runs (109 atoms): 2,415 to 3,973 s each on 16 vCPUs (AMD EPYC, Intel Xeon).", "single points in r²SCAN+rVV10, in VASP, 10 runs (108 atoms): 385 to 1,159 s each on 16 vCPUs (AMD EPYC, Intel Xeon).", "r²SCAN+rVV10 vibrations of the gas in the held film, in VASP, 10 runs (109 atoms): 559 to 1,184 s each on 16 vCPUs (AMD EPYC, Intel Xeon)."]}